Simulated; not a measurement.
{"material": "amorphous Y₀.₈Si₀.₂O₁.₆ on monolayer MoSe₂", "family": "amorphous insulators on monolayer channels", "design": {"channel": "MoSe2", "host": "Y", "guest": "Si", "share": 0.2, "nitrogen": 0}, "what": "one cell of amorphous Y₀.₈Si₀.₂O₁.₆", "formula": "Y32O64Si8", "method": "Quenched from the melt with the learned potential PET-MAD, which also gave the vibrations, and relaxed with its cell in r²SCAN (our DFT code). The gap with vibrations is from one snapshot, so its difference from the gap at rest is noisy. A gap is at Γ. It passes over one filled level for every 20 anions, and up to as many empty ones that are spread over fewer than ten atoms. The optical permittivity is from r²SCAN in VASP.", "check_against_measurements": {"summary": "This method failed its check, against 20 barriers for holes by photoemission on MoS₂ and WS₂ of one or more layers. A change of insulator was 1.31 eV off (root mean square), where 0.5 was allowed and predicting no change gives 1.28. The values were 1.0 eV off, and the worst, one each of TiO₂ and ZnO, 2.5 eV. Three changes of channel on silica were 0.95 eV off, against 0.57. Six conduction edges by internal photoemission were from 0.4 eV too low to 1.4 eV too high. These figures are from before hydrogen was tethered to the anions in the melt. The channel's gap, which the barrier for electrons subtracts, is unchecked, as are the density, the permittivity and the bonds.", "properties": {}}, "caveats": ["By our own rule, a cell is partly crystallised if its cations' strongest Bragg peak is over half a perfect crystal's. Glassy ones have 0.15 to 0.4 of it, and some lie between.", "The hybrid's gaps of these glasses can miss those of real films by about 2 eV either way. Silica's is 9.9 eV against a measured 8.9 (Afanas'ev and Stesmans, 2000)."], "quench_ps": 13.8, "partly_crystallised": false, "density_g_cm3": 4.431, "optical_permittivity_zz": 3.385, "gap_ev": {"r2scan": 4.294, "hse06": 5.314, "dielectric_dependent_pbe0": 6.459, "dielectric_dependent_pbe0_with_vibrations": 6.238}, "cations": {"Si": {"anions_around": 4.0, "median_bond_angstrom": 1.635}, "Y": {"anions_around": 6.438, "median_bond_angstrom": 2.307}}, "largest_force_left_ev_angstrom": 0.044, "structure_from_learned_potential": {"lattice_angstrom": [[11.552, 0.0, 0.0], [0.0, 11.552, 0.0], [0.0, 0.0, 11.552]], "sites_fractional": [["Si", 0.5126, 0.8228, 0.3999], ["O", 0.948, 0.0964, 0.213], ["O", 0.7144, 0.3835, 0.8608], ["Y", 0.5495, 0.6905, 0.6678], ["Y", 0.7073, 0.9326, 0.5326], ["O", 0.0777, 0.3524, 0.1141], ["O", 0.5759, 0.1015, 0.5739], ["Y", 0.8918, 0.3713, 0.7826], ["O", 0.4192, 0.91, 0.3435], ["O", 0.2357, 0.9116, 0.1627], ["O", 0.9396, 0.6589, 0.4613], ["Y", 0.8258, 0.1935, 0.3343], ["O", 0.27, 0.8192, 0.5733], ["O", 0.0803, 0.5515, 0.2355], ["Y", 0.7229, 0.2394, 0.0008], ["Si", 0.2915, 0.2141, 0.1187], ["Y", 0.0401, 0.181, 0.063], ["O", 0.6471, 0.8491, 0.361], ["Si", 0.288, 0.691, 0.6245], ["Y", 0.8558, 0.7794, 0.7246], ["O", 0.9689, 0.894, 0.5978], ["Si", 0.7921, 0.4508, 0.1917], ["Y", 0.5591, 0.0557, 0.7719], ["O", 0.3742, 0.0154, 0.7195], ["O", 0.7008, 0.1511, 0.8414], ["O", 0.5398, 0.551, 0.8267], ["O", 0.7843, 0.7476, 0.9033], ["Y", 0.7257, 0.5667, 0.9186], ["O", 0.9744, 0.876, 0.8368], ["O", 0.0304, 0.7051, 0.0731], ["O", 0.0293, 0.9996, 0.9963], ["O", 0.2387, 0.1557, 0.5972], ["Y", 0.0633, 0.0623, 0.5964], ["Y", 0.2133, 0.7396, 0.0977], ["O", 0.7873, 0.0247, 0.3949], ["Y", 0.74, 0.9647, 0.2183], ["O", 0.619, 0.5198, 0.5848], ["O", 0.9692, 0.1941, 0.4633], ["Y", 0.8547, 0.0516, 0.8481], ["Si", 0.9845, 0.3009, 0.5541], ["O", 0.7534, 0.9539, 0.7204], ["Si", 0.0911, 0.9437, 0.8815], ["Y", 0.5409, 0.2551, 0.2388], ["Y", 0.9087, 0.8316, 0.0208], ["Y", 0.6395, 0.697, 0.2184], ["O", 0.546, 0.8254, 0.7927], ["Y", 0.5552, 0.3826, 0.7415], ["O", 0.6829, 0.3759, 0.1423], ["O", 0.386, 0.6108, 0.5619], ["Y", 0.0509, 0.5145, 0.0369], ["Y", 0.1102, 0.9955, 0.2743], ["Y", 0.8045, 0.5635, 0.5501], ["Y", 0.3475, 0.996, 0.522], ["O", 0.4922, 0.4417, 0.2724], ["O", 0.0346, 0.458, 0.8536], ["O", 0.3374, 0.6883, 0.7582], ["O", 0.8109, 0.7875, 0.1806], ["O", 0.1919, 0.1758, 0.2123], ["O", 0.2843, 0.3701, 0.7167], ["O", 0.4122, 0.1444, 0.1441], ["O", 0.1616, 0.9842, 0.4549], ["O", 0.6857, 0.1482, 0.1802], ["O", 0.2851, 0.4283, 0.3504], ["O", 0.1597, 0.6335, 0.6239], ["O", 0.3434, 0.5793, 0.1647], ["O", 0.8351, 0.5721, 0.7405], ["O", 0.7746, 0.9739, 0.0048], ["Y", 0.9433, 0.6741, 0.2707], ["O", 0.2273, 0.5752, 0.9583], ["O", 0.7242, 0.7419, 0.5941], ["Y", 0.4224, 0.6002, 0.9784], ["Y", 0.4948, 0.5112, 0.4492], ["O", 0.3901, 0.7765, 0.0146], ["O", 0.1885, 0.8533, 0.9175], ["O", 0.5061, 0.6848, 0.3648], ["O", 0.8502, 0.5107, 0.0746], ["O", 0.4723, 0.2287, 0.8048], ["O", 0.5857, 0.8739, 0.1478], ["O", 0.3396, 0.3491, 0.139], ["O", 0.641, 0.254, 0.4053], ["O", 0.0533, 0.8188, 0.31], ["O", 0.7586, 0.5571, 0.2815], ["Y", 0.1914, 0.5207, 0.7805], ["Y", 0.3625, 0.8677, 0.8397], ["O", 0.8742, 0.3845, 0.5766], ["O", 0.5118, 0.8509, 0.5394], ["O", 0.4262, 0.1757, 0.4125], ["O", 0.1236, 0.0431, 0.7884], ["Y", 0.6235, 0.8465, 0.9643], ["O", 0.8998, 0.2275, 0.9393], ["Y", 0.0871, 0.3843, 0.2957], ["Y", 0.4159, 0.9523, 0.1335], ["Y", 0.2901, 0.182, 0.7914], ["Si", 0.3569, 0.4578, 0.2308], ["O", 0.6024, 0.6486, 0.0405], ["O", 0.4829, 0.9853, 0.9455], ["O", 0.0971, 0.3696, 0.5047], ["O", 0.9957, 0.2347, 0.6803], ["Si", 0.538, 0.2101, 0.4923], ["O", 0.8828, 0.37, 0.2661], ["O", 0.2385, 0.1928, 0.9895], ["Y", 0.0804, 0.7875, 0.4956], ["Y", 0.2825, 0.3188, 0.5319], ["O", 0.4867, 0.3277, 0.559]]}, "structure_after_r2scan": {"lattice_angstrom": [[11.97, -0.212, 0.316], [-0.212, 11.384, 0.351], [0.316, 0.351, 11.282]], "sites_fractional": [["Si", 0.517, 0.814, 0.3999], ["O", 0.8676, 0.1446, 0.1627], ["O", 0.7412, 0.3864, 0.904], ["Y", 0.5504, 0.6627, 0.6742], ["Y", 0.6904, 0.9327, 0.5326], ["O", 0.0305, 0.3573, 0.1221], ["O", 0.5777, 0.1021, 0.5679], ["Y", 0.8959, 0.3822, 0.7894], ["O", 0.4343, 0.9057, 0.3395], ["O", 0.2595, 0.9045, 0.1665], ["O", 0.948, 0.6595, 0.4664], ["Y", 0.805, 0.2237, 0.3271], ["O", 0.2898, 0.7923, 0.5346], ["O", 0.0919, 0.5616, 0.2285], ["Y", 0.7491, 0.2146, 0.0206], ["Si", 0.2757, 0.2191, 0.1112], ["Y", 0.0314, 0.1917, 0.0479], ["O", 0.6482, 0.8525, 0.3603], ["Si", 0.3076, 0.6644, 0.5985], ["Y", 0.8601, 0.7835, 0.7235], ["O", 0.9984, 0.8793, 0.6084], ["Si", 0.7819, 0.4645, 0.2265], ["Y", 0.5556, 0.0784, 0.7678], ["O", 0.3821, 0.0086, 0.7106], ["O", 0.7048, 0.1906, 0.8039], ["O", 0.5548, 0.525, 0.8429], ["O", 0.7953, 0.7534, 0.9114], ["Y", 0.7241, 0.5701, 0.9334], ["O", 0.9739, 0.9149, 0.8413], ["O", 0.0264, 0.7217, 0.0731], ["O", 0.0546, 0.9934, 0.0277], ["O", 0.2491, 0.1659, 0.5902], ["Y", 0.0923, 0.0564, 0.6057], ["Y", 0.2126, 0.7256, 0.1156], ["O", 0.7698, 0.046, 0.392], ["Y", 0.7334, 0.9807, 0.2144], ["O", 0.6311, 0.4994, 0.6002], ["O", 0.9597, 0.2257, 0.4228], ["Y", 0.8487, 0.0743, 0.8046], ["Si", 0.968, 0.2897, 0.5469], ["O", 0.7337, 0.9466, 0.7283], ["Si", 0.0968, 0.9574, 0.892], ["Y", 0.5146, 0.2422, 0.2302], ["Y", 0.9073, 0.8493, 0.0258], ["Y", 0.6548, 0.7038, 0.2175], ["O", 0.5332, 0.7626, 0.8262], ["Y", 0.6012, 0.365, 0.7618], ["O", 0.7187, 0.3497, 0.1767], ["O", 0.3994, 0.5715, 0.5518], ["Y", 0.0382, 0.5313, 0.0407], ["Y", 0.1429, 0.9863, 0.2642], ["Y", 0.8076, 0.5625, 0.5532], ["Y", 0.3579, 0.9894, 0.5112], ["O", 0.4709, 0.4254, 0.2727], ["O", 0.0295, 0.4752, 0.859], ["O", 0.3445, 0.6769, 0.7374], ["O", 0.8225, 0.805, 0.2002], ["O", 0.1674, 0.1837, 0.205], ["O", 0.2612, 0.3667, 0.7331], ["O", 0.3813, 0.1383, 0.1396], ["O", 0.1796, 0.9793, 0.452], ["O", 0.6252, 0.1242, 0.154], ["O", 0.2584, 0.4132, 0.3441], ["O", 0.1809, 0.6045, 0.6077], ["O", 0.3437, 0.5805, 0.1686], ["O", 0.8344, 0.5758, 0.7449], ["O", 0.7782, 0.9997, 0.9865], ["Y", 0.9538, 0.6777, 0.2719], ["O", 0.2184, 0.5835, 0.9707], ["O", 0.7276, 0.7407, 0.6001], ["Y", 0.4355, 0.6091, 0.9827], ["Y", 0.5387, 0.4881, 0.4368], ["O", 0.3808, 0.7788, 0.0212], ["O", 0.189, 0.8597, 0.8983], ["O", 0.5152, 0.6783, 0.3624], ["O", 0.8284, 0.5571, 0.1165], ["O", 0.472, 0.2348, 0.8071], ["O", 0.6, 0.8693, 0.1323], ["O", 0.3286, 0.3528, 0.1301], ["O", 0.6272, 0.2775, 0.3968], ["O", 0.0763, 0.8103, 0.306], ["O", 0.7042, 0.5384, 0.3215], ["Y", 0.1967, 0.5241, 0.7946], ["Y", 0.3663, 0.853, 0.8356], ["O", 0.8707, 0.3779, 0.5896], ["O", 0.5137, 0.8349, 0.5441], ["O", 0.4417, 0.1521, 0.3994], ["O", 0.1349, 0.0679, 0.7995], ["Y", 0.6383, 0.8562, 0.9438], ["O", 0.9139, 0.2217, 0.9109], ["Y", 0.0751, 0.381, 0.3023], ["Y", 0.4337, 0.948, 0.1259], ["Y", 0.2948, 0.1854, 0.7874], ["Si", 0.3448, 0.4516, 0.232], ["O", 0.5995, 0.645, 0.0502], ["O", 0.4952, 0.9774, 0.9283], ["O", 0.087, 0.3612, 0.5242], ["O", 0.9617, 0.186, 0.6559], ["Si", 0.5305, 0.2104, 0.4867], ["O", 0.882, 0.4241, 0.31], ["O", 0.2275, 0.2108, 0.9809], ["Y", 0.0994, 0.7732, 0.4965], ["Y", 0.2709, 0.3541, 0.5429], ["O", 0.4687, 0.3179, 0.5508]]}, "run_times": ["r²SCAN and HSE06 on the channel in our DFT code, 2 runs (3 to 12 atoms): 10 to 58 s each on 16 vCPUs (AMD EPYC).", "melt, quench and vibrations of the glass with PET-MAD, 6 runs (104 atoms): 2,905 to 3,006 s each on 4 vCPUs (AMD EPYC).", "r²SCAN relaxation of the glass in our DFT code, 6 runs (104 atoms): 149 to 583 s each on 16 vCPUs (AMD EPYC, Intel Xeon).", "levels of the glass in our DFT code, once with HSE06 and twice with dielectric-dependent PBE0, 6 runs (104 atoms): 224 to 432 s each on 16 vCPUs (AMD EPYC, Intel Xeon).", "melt and quench of the film with PET-MAD, 16 runs (129 atoms): 1,687 to 2,812 s each on 4 vCPUs (AMD EPYC).", "relaxation of the sheet on the film with PET-MAD and D3, 16 runs (165 atoms): 258 to 658 s each on 4 vCPUs (AMD EPYC, Intel Xeon).", "r²SCAN+rVV10 relaxation of the stack in our DFT code, 16 runs (165 atoms): 58 to 245 s each on 16 vCPUs (AMD EPYC, Intel Xeon)."]}